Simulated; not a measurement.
{"formula": "Sr6Y2Al4O15", "space_group": "C2", "property": "refractive index and optical absorption", "method": {"name": "r²SCAN by independent particles, moved to HSE06's gap, without excitons, local fields, phonons or spin–orbit coupling", "program": "dft", "known_error": "In our tests on 54 crystals with direct gaps over 1.2 eV, it missed the refractive index measured below the gap by 3% on average, while Abbe numbers were about a quarter too high, and absorption near the edge was often only half the measured."}, "notes": ["The remaining notes are on the crystal's structure and ground state.", "The gap in r²SCAN is typically 20 to 30% too narrow, by our tests."], "structure": {"cell": {"a": 17.58, "b": 5.733, "c": 7.697, "beta": 90.75}, "sites": [["Sr", "2a", 0, 0, 0], ["Sr", "2b", 0, 0.9351, 0.5], ["Sr", "4c", 0.1591, 0.5644, 0.9671], ["Sr", "4c", 0.1733, 0.5451, 0.5042], ["Y", "4c", 0.157, 0.0404, 0.2463], ["Al", "4c", 0.0131, 0.5004, 0.2267], ["Al", "4c", 0.1907, 0.0521, 0.7561], ["O", "2a", 0, 0.5037, 0], ["O", "4c", 0.0432, 0.2159, 0.272], ["O", "4c", 0.0706, 0.6136, 0.6918], ["O", "4c", 0.0883, 0.7039, 0.2589], ["O", "4c", 0.1371, 0.0324, 0.9481], ["O", "4c", 0.1592, 0.0398, 0.5372], ["O", "4c", 0.2399, 0.3199, 0.7667], ["O", "4c", 0.2393, 0.3293, 0.2269]], "relaxed_in": "r²SCAN", "starting_structure": "a calculated one from the Materials Project"}, "values": {"refractive_index_at_long_wavelengths": 1.77, "electronic_permittivity": 3.13, "refractive_index_at_589_nm": 1.79, "refractive_index_at_589_nm_by_polarisation": {"along b": 1.78, "at 32° from c": 1.79, "at 31° from a": 1.8}, "birefringence_at_long_wavelengths": 0.02, "birefringence_at_589_nm": 0.021, "abbe_number": 49, "onset_of_direct_absorption_at_1_per_μm_eV": 6.06, "onset_above_band_gap_eV": 0.34, "onset_of_direct_absorption_at_10_per_μm_eV": 6.88, "direct_absorption_at_589_nm_per_μm": 0, "efficiency_of_an_ideal_solar_cell_0.5_μm_thick_by_direct_absorption_percent": 0.0}, "ground_state": {"method": "r²SCAN", "program": "dft", "energy_above_hull_meV_per_atom": 0, "magnetic_order": "none"}, "notes_on_the_results": {"notes": ["Every transition is moved up by 0.92 eV, which makes the least direct gap 5.81 eV, as in HSE06. The band gap in HSE06 is 5.72 eV, and without phonons nothing is absorbed between the two.", "The transition across r²SCAN's least direct gap, at Γ, is weak: its Kane energy 2|p|²/m is 0.31 eV, as a mean over polarisations. The first transition at that point whose mean Kane energy is 1 eV or more lies 0.40 eV higher.", "Some polarisation reaches 1 per μm at 6.00 eV, and at 6.22 eV all of them do, a spread of 0.22 eV.", "Up to 13 eV, the mean ε₂, smoothed, has a peak of 4.2 at 9.6 eV.", "The onsets share the error of HSE06's gap. In our tests on crystals other than halides to which it gave 4 to 6 eV, HSE06 missed 14 measured band gaps by 0.4 eV on average, nearly always too narrow, and 28 edges of absorption by as much, either way."]}, "run_times": {"this_property": ["HSE06 single point with band energies (27 atoms, 15 k-points, bands at 3 k-points): 91 s on 16 vCPUs (AMD EPYC).", "r²SCAN single point with independent-particle optics (27 atoms, 50 k-points, 123 empty bands): 22 min on 4 vCPUs (Intel Xeon).", "r²SCAN single point with independent-particle optics (27 atoms, 50 k-points, 1 k-point for the optics, 92 empty bands): 45 s on 16 vCPUs (Intel Xeon).", "Together these used 2.1 vCPU-hours."]}}